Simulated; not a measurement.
{"formula": "C10H10N4O", "space_group": "Cc", "property": "band gap under pressure", "method": {"name": "r²SCAN+rVV10, from cells of slightly less and more volume with the shape and atoms relaxed, at 0 K", "program": "dft", "known_error": "In our tests of r²SCAN on nine mostly stiff crystals without moments, the gap's dE/d ln V was on average 1.0 eV from the measured one and its dE/dP 7 meV per GPa, though a soft crystal's error per GPa can be many times that."}, "notes": ["Its molecules, chains or layers are only weakly bound to one another, so the modulus, and any slope per GPa, is rough.", "The remaining notes are on the crystal's structure and ground state.", "In a crystal of molecules, the gap in r²SCAN+rVV10 was typically 35 to 45% narrower than by G₀W₀ in our tests."], "caution": "Some of these results are doubtful; see the notes after them.", "values": {"gap_slope_with_pressure_meV_per_GPa": 17.7, "gap_slope_with_log_volume_eV": -0.25, "least_direct_gap_slope_with_log_volume_eV": -0.25, "hydrostatic_bulk_modulus_GPa": 14.0}, "structure": {"cell": {"a": 4.47, "b": 22.922, "c": 9.219, "beta": 98.49}, "sites": [["C", "4a", 0, 0.0143, 0], ["C", "4a", 0.0055, 0.0911, 0.1785], ["C", "4a", 0.1099, 0.0374, 0.1371], ["C", "4a", 0.1042, 0.3798, 0.9845], ["C", "4a", 0.1761, 0.4016, 0.4468], ["C", "4a", 0.2295, 0.3167, 0.1729], ["C", "4a", 0.2831, 0.3292, 0.0258], ["C", "4a", 0.2846, 0.4553, 0.4051], ["C", "4a", 0.2894, 0.3785, 0.5835], ["C", "4a", 0.4374, 0.1307, 0.845], ["H", "4a", 0.0839, 0.0275, 0.4689], ["H", "4a", 0.0906, 0.1103, 0.2839], ["H", "4a", 0.0865, 0.4035, 0.8822], ["H", "4a", 0.2036, 0.4728, 0.2971], ["H", "4a", 0.2731, 0.2652, 0.3606], ["H", "4a", 0.2096, 0.3365, 0.6159], ["H", "4a", 0.2307, 0.1049, 0.8217], ["H", "4a", 0.2775, 0.0132, 0.2104], ["H", "4a", 0.3812, 0.1719, 0.8937], ["H", "4a", 0.4885, 0.2474, 0.2184], ["O", "4a", 0.1098, 0.2414, 0.5059], ["N", "4a", 0.0315, 0.3573, 0.2036], ["N", "4a", 0.3479, 0.2747, 0.2617], ["N", "4a", 0.4571, 0.3013, 0.9436], ["N", "4a", 0.4591, 0.103, 0.5894]], "relaxed_in": "r²SCAN+rVV10", "starting_structure": "a measured one from the Crystallography Open Database"}, "ground_state": {"method": "r²SCAN+rVV10", "program": "dft", "energy_above_hull_meV_per_atom": 303, "band_gap_eV": 2.07, "magnetic_order": "none"}, "notes_on_the_results": {"notes": ["With 2% less and more volume (steps of 0.02 in ln V), and the shape and atoms relaxed, the pressure changes by +0.31 and −0.26 GPa, which is a bulk modulus of 14.0 GPa. Each 1% of volume changes a by 0.57%, b by 0.31% and c by 0.09%, and the angles too.", "The r²SCAN+rVV10 gap changes by +5 meV when squeezed and by −5 meV when stretched, so dE/d ln V is −0.25 eV and dE/dP is 17.7 meV per GPa.", "The gap stays direct, so the least direct gap has nearly the same slope.", "A slope of under 1 eV in the volume is within the method's error, so even its sign is unsure.", "The remaining notes are on the crystal's structure and ground state.", "Its volume ends 5% smaller than in the measured structure from which it began. The calculation leaves out thermal and zero-point expansion."]}, "run_times": {"this_property": ["r²SCAN+rVV10 relaxation in a fixed cell, 9 runs (50 atoms, 108 k-points): from 21 s (1 step) to 3.1 min (9 steps) on 16 vCPUs, summing to 11 min.", "r²SCAN+rVV10 single point with band energies, 3 runs (50 atoms, 20 k-points, bands at 34 k-points): 12 to 24 s each on 16 vCPUs, summing to 51 s.", "Together these used 3.2 vCPU-hours."]}}